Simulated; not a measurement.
{"formula": "CdSe", "space_group": "F-43m", "property": "relaxed structure and ground state", "method": {"name": "OFR2", "program": "VASP 6.6.1", "in_general": "The crystal is relaxed with density functional theory in VASP, a plane-wave PAW code, using OFR2, a meta-GGA functional that takes the density's Laplacian in place of the orbitals' kinetic energy, with spin. DFT starts from a learned potential's guess (PET-MAD or PET-OMat) where that lies near the starting structure, and from the starting structure too where the guess goes far. A few collinear magnetic orders are tried wherever a moment survives, and the relaxation keeps the starting symmetry unless such an order lowers it. All this is at 0 K, for perfectly ordered crystals, without zero-point energy, spin–orbit coupling, a Hubbard U or long-range dispersion forces. VASP gives the energies, forces and stresses, and our own optimiser moves the atoms and the cell, with the stress corrected for the finite cutoff. In our tests 14 of 17 magnets with up to four atoms gave a result, for 4 to 38 core-hours each, and most larger ones hadn't after three hours on 16 CPUs. Its stress missed its energy's slope by enough to move the volumes of elemental H, Mn and Fe by 4 to 5%, and its forces on Zr were noisy by up to 0.08 eV/Å. Two elements that it doesn't take here converged in it to energies that seem too low by over 0.1 eV per atom, and a compound could do the same.", "caveats": ["In our tests this functional took one or more elements, which it isn't run on, to energies that seem too low by over 0.1 eV per atom. A compound could do the same."]}, "structure": {"cell": {"a": 6.081}, "sites": [["Cd", "4a", 0, 0, 0], ["Se", "4c", 0.25, 0.25, 0.25]], "relaxed_in": "OFR2", "starting_structure": "a calculated one from the Materials Project", "before_relaxation": {"space_group": "F-43m", "cell": {"a": 6.141}, "sites": [["Cd", "4a", 0, 0, 0], ["Se", "4c", 0.25, 0.25, 0.25]]}}, "values": {"volume_Å3_per_atom": 28.1, "density_g_per_cm3": 5.65, "formation_energy_eV_per_atom": -0.665, "band_gap_eV": 0.74, "least_direct_gap_eV": 0.74, "magnetic_order": "none"}, "notes_on_the_results": {"notes": ["Relaxed CdSe: space group F-43m, 2 atoms in the primitive cell, 28.10 Å³ per atom, 5.65 g/cm³", "Neighbours: Cd has 4 Se at 2.63 Å [CdSe₄ tetrahedron]. Se has 4 Cd at 2.63 Å.", "Formation energy: −0.665 eV per atom, from hcp Cd (space group P6_3/mmc) and trigonal Se (space group P3_121).", "Magnetism: no moments survive from a start with parallel spins.", "Band gap (OFR2): 0.74 eV, direct, at Γ."]}, "run_times": {"this_calculation": ["VASP, OFR2 single point, 3 runs (2 atoms): from 19 s (7×7×7 k-mesh) to 39 s (1,024 k-points) on 4 vCPUs, summing to 90 s.", "The learned potential PET-OMat, finite-difference Hessian to precondition DFT's relaxation (2 atoms): 9 s on 4 vCPUs (Intel Xeon).", "VASP, OFR2 relaxation (2 atoms, 6×6×6 k-mesh, 3 steps): 59 s on 4 vCPUs (AMD EPYC).", "VASP, OFR2 single point with band energies (2 atoms, 7×7×7 k-mesh, bands at 85 k-points): 67 s on 4 vCPUs (Intel Xeon).", "Together these used 15 vCPU-minutes."]}}